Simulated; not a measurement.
{"formula": "PdSe2", "space_group": "Pbca", "property": "the band gap as a Kohn–Sham gap plus an explicit derivative discontinuity", "method": {"name": "the GLLB-SC potential, starting from the crystal as relaxed in r²SCAN+rVV10", "program": "GPAW 26.7.0", "run_in": "GLLB-SC", "in_general": "Kuisma and colleagues' potential (2010) models exact exchange, and jumps when an electron is added. It runs self-consistently on the ground state's structure, in any antiferromagnetic order, without spin–orbit coupling. Against measured gaps (Tran and Blaha's list, 2017), at measured cells, ours err by 0.35 eV without bias for 29 common s–p semiconductors. They average 0.8 eV too high for 19 wide-gap insulators, and 0.9 too low for four copper(I) compounds. GPAW gives the levels and the discontinuity, and our own scripts find the band edges. Any check in JDFTx uses pseudopotentials from an atomic solver of our own, since it can't read GPAW's files."}, "values": {"band_gap_in_GLLB-SC_in_eV": 0.09, "excess_of_the_least_direct_gap_over_the_band_gap_in_GLLB-SC_in_eV": 0.66}, "structure": {"cell": {"a": 5.772, "b": 5.898, "c": 7.707}, "sites": [["Pd", "4a", 0, 0, 0], ["Se", "8c", 0.1116, 0.1186, 0.4063]], "relaxed_in": "r²SCAN+rVV10", "starting_structure": "a measured one from the Crystallography Open Database"}, "notes_on_the_results": {"notes": ["Band gap in GLLB-SC, by GPAW, on the structure that r²SCAN+rVV10 gave: 0.09 eV, indirect, from Γ to a point near k = (0.37, 0.44, 0.03). The least direct gap is 0.76 eV, at a point near k = (0.32, 0.38, 0). Here k is in the reciprocal axes of the conventional cell.", "The Kohn–Sham levels lie 0.07 eV apart, and the derivative discontinuity raises the empty ones by 0.03 eV.", "Band gap in r²SCAN+rVV10 itself, by our DFT code in the ground state: none, or under 0.05 eV, as the valence and conduction bands touch or nearly do. The valence bands' top is at Γ, and the conduction bands' bottom at a point near k = (0.36, 0.44, 0)."]}, "run_times": {"this_calculation": ["GPAW, GLLB-SC ground state and band-edge search (12 atoms, 96 k-points): 4.5 min on 16 vCPUs (AMD EPYC)."]}}